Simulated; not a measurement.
{"formula": "RuSi4P4", "space_group": "P1", "property": "surface energy and band edges", "of": {"face": "(0 0 1)", "terminations": ["half a plane of P, with Si at 0.65 Å beneath it as cut", "half a plane of P, with Si at 0.53 Å beneath it as cut"]}, "method": {"name": "r²SCAN on a slab", "program": "dft"}, "notes": ["The cut leaves half of one plane on each side, and a face that ends in a whole plane can have very different values.", "The cut breaks 13.3 Si–P (2.22 to 2.32 Å) and 1.9 Ru–P (2.41 Å) bonds per nm², for the two new faces together.", "The slab's two sides differ, so its energy and stress are their means, and any pair of numbers is in the order of the terminations.", "The slab is bare and stoichiometric. A learned potential (PET-OMat) chose its cut.", "The remaining notes are on the crystal's structure and ground state.", "The gap in r²SCAN is typically 20 to 30% too narrow, by our tests."], "caution": "Some of these results are doubtful; see the notes after them.", "structure": {"cell": {"a": 4.952, "b": 5.652, "c": 6.181, "alpha": 85.5, "beta": 68.24, "gamma": 70.65}, "sites": [["Ru", "1a", 0, 0, 0], ["Si", "1a", 0.2375, 0.3455, 0.4333], ["Si", "1a", 0.3599, 0.5967, 0.8812], ["Si", "1a", 0.6713, 0.777, 0.2267], ["Si", "1a", 0.845, 0.974, 0.6902], ["P", "1a", 0.1609, 0.0181, 0.3199], ["P", "1a", 0.3425, 0.2297, 0.7592], ["P", "1a", 0.6209, 0.4132, 0.1237], ["P", "1a", 0.7677, 0.6447, 0.5643]], "relaxed_in": "r²SCAN", "starting_structure": "a calculated one from the Materials Project", "slab": {"atoms": 72, "thickness_A": 22.9, "surface_cell": {"a": 5.65, "b": 9.64, "gamma": 75.8}}}, "values": {"mean_surface_energy_J_per_m2": null, "ionisation_energy_eV": null, "electron_affinity_eV": null}, "ground_state": {"method": "r²SCAN", "program": "dft", "energy_above_hull_meV_per_atom": 0, "magnetic_order": "none"}, "notes_on_the_results": {"notes": ["As cut, the slab has an electric field inside, from a polar cut or from charge that passes between its sides, and it wasn't relaxed. Another termination of this face needn't have one. Such a field tilts a slab's levels, and makes its energy depend on its thickness. So its figures are unreliable, and none is given as a value."], "on_the_method": {"known_error": "None applies, since it gives no value."}}, "run_times": {"this_property": ["The learned potential PET-OMat, first guess at the structure, which DFT may not use (9 atoms): 14 s on 4 vCPUs (AMD EPYC).", "The learned potential PET-OMat, screening and relaxations of candidate slabs, 6 runs (at most 128 atoms): from 60 s (1 face) to 5.1 min (16 faces) on 16 vCPUs (AMD EPYC), summing to 11 min.", "r²SCAN single point, 45 runs: from 7 s (18 atoms, 60 k-points) to 4.2 min (90 atoms, 50 k-points, cell with vacuum) on 16 vCPUs (AMD EPYC), summing to 61 min.", "r²SCAN single point, 10 runs: from 10 s (9 atoms, 108 k-points) to 19 s (18 atoms, 48 k-points) on 4 vCPUs (AMD EPYC), summing to 2.3 min.", "r²SCAN relaxation in a fixed cell, 9 runs (cell with vacuum): from 18 s (27 atoms, 9 k-points, 10 steps) to 3.2 min (90 atoms, 21 k-points, 9 steps) on 16 vCPUs (AMD EPYC), summing to 13 min.", "HSE06 single point with band energies (9 atoms, 75 k-points, bands at 9 k-points): 15 s on 16 vCPUs (AMD EPYC).", "r²SCAN single point with band energies, 2 runs (9 atoms, bands at 1 k-point): 7 s (60 k-points) and 8 s (75 k-points) on 4 vCPUs (AMD EPYC).", "r²SCAN single point with band energies (90 atoms, 50 k-points, bands at 22 k-points, cell with vacuum): 5.4 min on 16 vCPUs (AMD EPYC).", "HSE06 single point, 3 runs (cell with vacuum): from 9.2 min (27 atoms, 16 k-points) to 35 min (54 atoms, 8 k-points) on 16 vCPUs (AMD EPYC), summing to 70 min.", "Together these used 43 vCPU-hours.", "These runs were for 12 cuts of its faces together."]}}